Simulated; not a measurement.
{"formula": "EuMg3SiN4", "space_group": "I4_1/a", "property": "magnetic ordering temperature, exchange couplings and magnons", "method": {"name": "r²SCAN+U (U = 5.4 eV on Eu) linear response, with a classical Monte Carlo", "program": "The DFT code and UppASD 6.0.2", "known_error": "It gave 0.5 to 2.9 times the measured one, and came within a quarter for none."}, "notes": ["The spins are turned slightly, with all the electrons free to relax, and the energy is mapped on E = −Σ J e·e over pairs of unit vectors, so a positive J favours parallel spins.", "The Curie–Weiss temperature is much rougher than an ordering temperature, and can have the wrong sign where couplings compete.", "A coupling's neighbours are the number of such pairs that an atom of its first site has, on average.", "With the same couplings, quantum spins S would have mean-field and Curie–Weiss temperatures (S + 1)/S times as large as these classical ones.", "The model leaves out the spins' dipolar energy, which matters where they order at a few kelvin.", "With a U the couplings and magnons may still be too strong. Classical spins order too low, which can hide that in the temperature.", "The remaining notes are on the crystal's structure and ground state.", "r²SCAN can make the volume of a compound of divalent Eu 5% too small.", "r²SCAN puts europium's filled 4f states too high, so the real gap may be much wider than r²SCAN's.", "r²SCAN can choose the wrong magnetic order, or give one to a crystal that really has none."], "structure": {"origin_choice": 2, "cell": {"a": 11.492, "c": 13.536}, "sites": [["Eu", "16f", 0.2291, 0.0126, 0.4116], ["Mg", "16f", -0.003, 0.1146, 0.3209], ["Mg", "16f", 0.0185, 0.089, 0.0603], ["Mg", "16f", 0.0277, 0.0949, 0.5616], ["Si", "16f", 0.0382, 0.0711, 0.8045], ["N", "16f", 0.0399, 0.4006, 0.9151], ["N", "16f", 0.053, 0.4257, 0.6994], ["N", "16f", 0.0828, 0.4238, 0.1853], ["N", "16f", 0.0954, 0.4163, 0.4511]], "relaxed_in": "r²SCAN", "starting_structure": "a measured one from the Crystallography Open Database"}, "values": {"curie_temperature_K": 17, "mean_field_temperature_K": 37, "curie_weiss_temperature_K": 37, "model_keeps_the_order": true, "magnon_bandwidth_meV": 5.1, "spin_wave_stiffness_meV_Å2": 5.1, "exchange_stiffness_pJ_per_m": 0.13, "mean_spins_with_what_they_induce_μB": {"Eu": 7.0}, "chief_couplings": [{"pair": "Eu–Eu", "distance_Å": 3.41, "neighbours": 2, "J_meV": 4.15}, {"pair": "Eu–Eu", "distance_Å": 5.75, "neighbours": 2, "J_meV": 0.15}, {"pair": "Eu–Eu", "distance_Å": 5.94, "neighbours": 2, "J_meV": 0.17}, {"pair": "Eu–Eu", "distance_Å": 6.22, "neighbours": 2, "J_meV": 0.15}]}, "ground_state": {"method": "r²SCAN", "program": "dft", "energy_above_hull_meV_per_atom": 0, "magnetic_order": "ferromagnetic"}, "notes_on_the_results": {"notes": ["Europium's couplings are weak, so they can be sensitive to the PAW data, to the U, and to the orbitals on which that acts, which here are orthogonalised pseudo-atomic ones.", "In this calculation it is an insulator.", "All of one atom's couplings add up to: Eu +9.59 meV. The model fades them out between 7 and 14 Å, and each sum is of the faded ones, though the chief couplings are given whole.", "In the model this order is stable against every small turn, so no spiral, canting or other order lies lower.", "The magnons are from linear spin-wave theory without anisotropy. Their stiffness is the geometric mean of three principal values that run from 2.9 to 15 meV Å².", "The response is on a k-mesh of 27 points, with a smearing of 0.05 eV."]}, "run_times": {"this_property": ["r²SCAN+U single point (72 atoms, 16 k-points, spin-polarised, light settings): 24 s on 16 vCPUs (Intel Xeon).", "r²SCAN+U single point with exchange couplings (72 atoms, 3×3×3 k-mesh, spin-polarised): 14 min on 16 vCPUs (Intel Xeon).", "UppASD, classical Heisenberg Monte Carlo temperature scan with the model's ground state and spin waves (8 spins and 452 couplings per cell, supercells of some thousands of spins): 75 s on 2 vCPUs (Intel Xeon).", "Together these used 3.9 vCPU-hours."]}}